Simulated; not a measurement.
{"formula": "Na2Co(SO4)2·4H2O", "space_group": "P2_1/c", "property": "Bader charges", "method": {"name": "r²SCAN+U (U = 2.3 eV on Co), with Bader's analysis of the density", "program": "our DFT code", "known_error": "In our tests on over 100 crystals, our DFT code's and VASP's mean charges of an element differed by 0.01 e in the median, and by about 0.3 e at most, in perchlorates, where our DFT code's match a calculation with all the electrons."}, "notes": ["Sites are numbered by element in the order of the structure's list, and are given only where an element's atoms differ by 0.05 e or more.", "A Bader charge is not an oxidation state: in a salt it's usually smaller, and in an alloy it also counts how the atoms share the space.", "Our own script averages the atoms' charges, and gives any maximum of the density on a bond between two like atoms of a non-metal or metalloid to those atoms.", "The remaining notes are on the crystal's structure and ground state.", "In our tests on oxides, the gap in r²SCAN with a U missed measured ones by 0.5 eV on average, and was about as often too wide as too narrow.", "r²SCAN+U can choose the wrong magnetic order, or give one to a crystal that really has none."], "caution": "The crystal's structure or ground state is in some doubt; see the notes after the results.", "structure": {"cell": {"a": 5.488, "b": 8.204, "c": 11.06, "beta": 99.76}, "sites": [["Na", "4e", 0.1213, 0.0737, 0.364], ["Co", "2a", 0, 0, 0], ["H", "4e", 0.2233, 0.6404, 0.3419], ["H", "4e", 0.2331, 0.0498, 0.8175], ["H", "4e", 0.2405, 0.7221, 0.0125], ["H", "4e", 0.3282, 0.6967, 0.6373], ["S", "4e", 0.3754, 0.213, 0.6368], ["O", "4e", 0.1238, 0.54, 0.3336], ["O", "4e", 0.1794, 0.715, 0.5764], ["O", "4e", 0.208, 0.0855, 0.5791], ["O", "4e", 0.3211, 0.1284, 0.0736], ["O", "4e", 0.3554, 0.2289, 0.7693], ["O", "4e", 0.3624, 0.6707, 0.8701]], "relaxed_in": "r²SCAN+U (U = 2.3 eV on Co)", "starting_structure": "a calculated one from the Materials Project"}, "values": {"mean_charges_e": {"Na": 0.9, "Co": 1.49, "H": 0.64, "S": 4.07, "O": -1.38}, "charges_of_unlike_sites_e": {"O1": -1.27, "O2": -1.24, "O3": -1.45, "O4": -1.42, "O5": -1.43, "O6": -1.44}, "mean_basin_volumes_Å3": {"Na": 8.7, "Co": 9.4, "H": 1.7, "S": 3.6, "O": 16.5}}, "ground_state": {"method": "r²SCAN+U", "program": "our DFT code", "energy_above_hull_meV_per_atom": 0, "magnetic_order": "ferromagnetic", "kind_of_order_is_decided_in_this_method": false}, "notes_on_the_results": {"notes": ["The remaining notes are on the crystal's structure and ground state.", "The magnetic order is undecided, since the lowest states are too close to rank with confidence."]}, "run_times": {"this_property": ["Our DFT code, r²SCAN+U single point with Bader charges (50 atoms, 84 k-points, spin-polarised): 87 s on 16 vCPUs (AMD EPYC)."]}}